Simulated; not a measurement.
{"material": "amorphous SiO₂/largely crystalline HfO₂ with an oxide layer of 75% Ca and 25% Sr", "family": "dipole layers between amorphous silica and largely crystalline hafnia", "design": {"dopant": "Sr", "codopant": "Ca", "share": 75}, "added_cations_1e14_per_cm2": {"Ca": 5.44, "Sr": 1.81}, "method": "Learned potentials made this structure. NEP89 quenched the two films, and PET-MAD relaxed them, and then, with every mass set to 25 u, melted the middle of the stack at 5000 K, held it at 3200 K for 4.5 ps, cooled it to 1400 K in 9 ps and then to 100 K, and relaxed it. r²SCAN at 500 eV (PAW, Γ point, dipole correction) then relaxed it for up to 12 steps, towards 0.12 eV/Å. Atoms tagged 0 stayed where the potentials put them, and those tagged 2 moved as one body. The undoped stacks' and crystalline oxides' values were calculated beforehand in the DFT code, with the same PAW files. A threshold shift is the vacuum step of a blank, which is the same stack with a layer of HfO₂, less this stack's.", "check_against_measurements": "This method missed its check: for six elements, differences between mean shifts were 0.32 V off, where 0.25 was allowed and predicting no change gives 0.44. That supports a large change's direction, and not its size. The other quantities are unchecked. No measured shift was compared for Ca. Measured with Sr alone, in other stacks: the most negative of five caps of unknown dose (Kirsch et al., Applied Physics Letters, 2008), whose shifts were 0.25 to 0.6 V in size (Sivasubramani et al., VLSI Symposium 2007).", "limits": "There is no silicon channel, gate metal or fixed charge, and the layer was put at the interface by hand. The potentials have no explicit long-range electrostatics. PET-MAD's energies favour large dipoles more than r²SCAN's do, so it probably exaggerates differences between layers. The slab's free faces can set its gap. The melt's height is fixed by an assumed volume for each oxide, which the added thickness mostly repeats.", "note": "This is one small glass. Its step scatters from glass to glass by 0.6 to 1.2 V, depending on the layer, so only the mean of many is a prediction. A state's shares are as the DFT code divides it among the atoms, and another division would give other shares.", "zero_of_the_shifts": "The blank only adds HfO₂ to HfO₂, which should shift nothing, yet its vacuum step lies 0.26 ± 0.05 V from that of the stack with no layer, for an unknown cause. So the zero of these shifts is unsure by about that much, and those from the blank were mostly more negative than the measured ones.", "threshold_shift_of_all_cells_V": {"mean": -0.994, "standard_error": 0.088, "cells": 128, "mean_from_the_stack_with_no_layer": -0.729}, "r2SCAN": {"vacuum_step_hafnia_less_silica_eV": -0.049, "slab_gap_eV": 3.622, "highest_filled_state_shares": {"O": 0.95, "Si": 0.0, "Hf": 0.04, "Ca": 0.0, "Sr": 0.0}, "lowest_empty_state_shares": {"O": 0.69, "Si": 0.23, "Hf": 0.01, "Ca": 0.04, "Sr": 0.02}, "threshold_shift_V": -1.653, "largest_force_left_eV_per_angstrom": 0.103, "dopants": {"Ca": {"effective_coordination_number": 4.83, "oxygen_bond_angstrom": 2.338, "share_of_its_oxygens_on_Si": 0.64, "share_of_its_oxygens_on_Hf": 0.55}, "Sr": {"effective_coordination_number": 5.51, "oxygen_bond_angstrom": 2.591, "share_of_its_oxygens_on_Si": 0.75, "share_of_its_oxygens_on_Hf": 0.42}}, "Si_O_Si_bridges": 41, "oxygens_on_one_Si": 14, "O_O_bonds": 0}, "structure_from_the_learned_potentials": {"cell_angstrom": [10.5, 10.5, 29.0], "elements": "O O O O O Si Si Si Si O Si Si O O O O O O O O Si Si O O Si Si O O O O Si O O Si Si O O Si O O Si Si Si Si O Si O O O O O O Si Si O O O Si O O O O O Si O O O O O Si O O Hf O Hf Hf Hf Hf O O O O O O O O O O O Hf O O O O O O O O O O O O O O Hf Hf Hf O O O O O Hf Hf Hf O O O O O Hf Hf Hf Hf Hf Hf O Hf O Hf Hf O O O O O Hf Hf O O Hf O O O Ca Ca Sr Sr O O O O Ca Ca O Ca O Ca O O", "tags": "0110100111100100111001010110001111000011111110111000011100000000001110012211112111212112212221211212122112122121212112121221222211221111212221121111111111111111", "positions_angstrom": [[1.5, 6.109, 8.803], [0.112, 1.932, 11.86], [0.162, 7.999, 10.09], [9.453, 1.032, 5.476], [0.778, 9.968, 11.622], [4.208, 8.184, 6.481], [9.647, 2.476, 6.271], [8.575, 7.344, 13.539], [0.509, 8.342, 11.616], [3.636, 9.352, 10.702], [8.292, 4.58, 9.594], [3.072, 6.487, 8.67], [7.533, 4.379, 8.172], [3.951, 10.061, 15.451], [8.498, 3.562, 5.858], [2.8, 2.696, 7.795], [1.879, 1.282, 9.977], [9.227, 3.358, 10.128], [4.424, 7.655, 12.646], [9.347, 2.106, 7.834], [7.524, 4.675, 6.586], [7.351, 4.572, 12.369], [7.769, 8.031, 7.915], [3.42, 2.966, 12.927], [6.704, 9.218, 7.945], [0.045, 6.74, 9.103], [9.845, 7.765, 12.562], [3.265, 4.152, 5.711], [8.193, 6.123, 6.202], [9.105, 8.671, 5.675], [9.938, 3.435, 11.6], [4.517, 4.269, 14.958], [9.578, 0.548, 9.914], [8.388, 2.101, 16.149], [9.963, 10.041, 5.988], [0.976, 9.902, 5.468], [5.645, 8.907, 6.76], [2.952, 1.328, 8.66], [8.258, 1.091, 17.419], [5.539, 0.393, 11.513], [5.142, 0.659, 15.733], [3.511, 7.846, 11.377], [0.476, 0.802, 10.721], [4.761, 3.195, 13.796], [9.335, 5.809, 9.594], [2.338, 2.895, 6.239], [4.475, 4.883, 17.7], [3.613, 6.7, 10.207], [7.177, 4.798, 10.762], [3.351, 7.867, 7.834], [0.69, 3.065, 6.106], [9.98, 10.101, 7.61], [4.397, 5.188, 6.349], [4.971, 10.233, 10.176], [5.94, 9.195, 9.385], [7.661, 6.021, 13.055], [5.934, 4.643, 6.146], [2.359, 10.478, 6.083], [3.961, 5.355, 7.917], [3.424, 9.337, 5.661], [2.252, 0.192, 7.715], [2.692, 1.472, 5.489], [4.458, 0.77, 8.924], [8.807, 7.499, 6.808], [10.143, 7.243, 7.671], [4.354, 6.725, 5.734], [9.145, 6.878, 14.968], [8.646, 3.583, 12.638], [6.073, 3.777, 12.96], [9.003, 0.622, 8.391], [7.481, 0.161, 7.962], [1.949, 7.666, 11.978], [4.02, 5.074, 23.103], [5.17, 3.323, 23.528], [0.501, 8.604, 19.05], [5.693, 3.213, 17.993], [0.393, 3.542, 18.054], [2.089, 9.222, 16.07], [10.42, 3.333, 23.532], [9.322, 9.909, 19.164], [1.527, 6.968, 19.88], [1.523, 3.464, 19.862], [2.728, 3.331, 23.479], [1.784, 4.794, 14.932], [5.49, 5.075, 21.714], [9.356, 3.232, 19.331], [9.723, 3.071, 16.336], [5.489, 8.576, 21.711], [10.416, 10.332, 23.527], [7.693, 8.613, 19.329], [7.974, 10.33, 23.477], [8.016, 8.58, 21.52], [5.491, 1.578, 21.709], [5.561, 8.624, 18.708], [2.725, 10.328, 23.474], [0.248, 8.65, 16.972], [2.526, 8.857, 18.046], [2.769, 1.583, 21.519], [1.43, 10.289, 19.924], [2.767, 8.582, 21.515], [7.096, 3.094, 16.222], [5.167, 10.327, 23.524], [5.165, 6.825, 23.527], [8.722, 1.25, 14.807], [5.723, 6.71, 18.036], [1.355, 10.333, 22.001], [2.688, 1.543, 19.361], [8.018, 5.079, 21.522], [10.416, 6.829, 23.528], [4.093, 0.222, 19.517], [7.973, 6.833, 23.477], [7.634, 8.64, 13.721], [6.608, 3.327, 22.002], [8.316, 1.346, 19.437], [1.358, 3.333, 22.003], [4.171, 6.678, 19.451], [7.0, 5.016, 18.094], [8.02, 1.582, 21.521], [6.944, 10.434, 19.944], [7.977, 3.33, 23.479], [3.03, 5.017, 19.364], [4.018, 8.576, 23.1], [9.268, 8.58, 23.105], [8.554, 5.42, 19.385], [6.604, 6.826, 22.003], [9.271, 5.079, 23.106], [2.724, 6.832, 23.47], [4.023, 1.576, 23.103], [9.714, 5.289, 17.725], [3.345, 5.494, 16.028], [6.606, 10.328, 22.002], [0.239, 8.582, 21.715], [7.547, 7.753, 17.446], [6.769, 2.768, 19.587], [1.448, 10.458, 14.666], [4.016, 3.146, 19.316], [9.272, 1.582, 23.106], [3.76, 8.799, 19.577], [0.241, 1.585, 21.716], [2.769, 5.077, 21.517], [1.353, 6.831, 21.999], [5.05, 6.781, 16.139], [1.927, 5.043, 17.634], [0.239, 5.081, 21.713], [8.542, 9.365, 16.111], [8.029, 5.192, 16.101], [3.229, 0.406, 12.915], [0.697, 2.234, 14.634], [5.159, 1.652, 14.325], [0.524, 4.53, 11.866], [1.539, 1.907, 17.696], [4.938, 1.592, 17.014], [7.17, 0.475, 13.321], [2.347, 5.107, 12.802], [6.45, 10.264, 15.462], [5.419, 8.256, 14.584], [6.928, 6.734, 19.931], [0.442, 6.42, 16.175], [2.455, 7.367, 15.513], [9.386, 7.282, 19.478]]}, "structure_after_r2SCAN": {"cell_angstrom": [10.5, 10.5, 29.0], "elements": "O O O O O Si Si Si Si O Si Si O O O O O O O O Si Si O O Si Si O O O O Si O O Si Si O O Si O O Si Si Si Si O Si O O O O O O Si Si O O O Si O O O O O Si O O O O O Si O O Hf O Hf Hf Hf Hf O O O O O O O O O O O Hf O O O O O O O O O O O O O O Hf Hf Hf O O O O O Hf Hf Hf O O O O O Hf Hf Hf Hf Hf Hf O Hf O Hf Hf O O O O O Hf Hf O O Hf O O O Ca Ca Sr Sr O O O O Ca Ca O Ca O Ca O O", "tags": "0110100111100100111001010110001111000011111110111000011100000000001110012211112111212112212221211212122112122121212112121221222211221111212221121111111111111111", "positions_angstrom": [[1.5, 6.109, 8.803], [0.11, 2.055, 11.811], [0.289, 8.11, 9.983], [9.453, 1.032, 5.476], [0.816, 10.076, 11.586], [4.208, 8.184, 6.481], [9.647, 2.476, 6.271], [8.621, 7.613, 13.382], [0.586, 8.459, 11.52], [3.685, 9.403, 10.693], [8.302, 4.666, 9.576], [3.072, 6.487, 8.67], [7.533, 4.379, 8.172], [4.118, 10.334, 15.247], [8.498, 3.562, 5.858], [2.8, 2.696, 7.795], [1.891, 1.348, 9.964], [9.214, 3.433, 10.1], [4.492, 7.61, 12.576], [9.347, 2.106, 7.834], [7.524, 4.675, 6.586], [7.413, 4.816, 12.309], [7.769, 8.031, 7.915], [3.51, 3.194, 12.811], [6.704, 9.218, 7.945], [0.076, 6.789, 9.105], [9.885, 7.86, 12.372], [3.265, 4.152, 5.711], [8.193, 6.123, 6.202], [9.105, 8.671, 5.675], [9.986, 3.574, 11.544], [4.597, 4.453, 14.875], [9.576, 0.591, 9.913], [8.52, 2.471, 15.9], [9.963, 10.041, 5.988], [0.976, 9.902, 5.468], [5.645, 8.907, 6.76], [2.952, 1.328, 8.66], [8.399, 1.492, 17.186], [5.6, 0.475, 11.451], [5.302, 0.931, 15.56], [3.562, 7.9, 11.351], [0.473, 0.904, 10.712], [4.85, 3.426, 13.683], [9.347, 5.896, 9.604], [2.338, 2.895, 6.239], [4.631, 5.288, 17.482], [3.613, 6.727, 10.194], [7.195, 4.989, 10.705], [3.351, 7.867, 7.834], [0.69, 3.065, 6.106], [9.98, 10.101, 7.61], [4.397, 5.188, 6.349], [5.015, 10.261, 10.159], [5.951, 9.186, 9.381], [7.699, 6.262, 13.002], [5.934, 4.643, 6.146], [2.359, 10.478, 6.083], [3.961, 5.355, 7.917], [3.424, 9.337, 5.661], [2.252, 0.192, 7.715], [2.692, 1.472, 5.489], [4.458, 0.77, 8.924], [8.807, 7.499, 6.808], [10.143, 7.243, 7.671], [4.354, 6.725, 5.734], [9.222, 7.261, 14.821], [8.723, 3.853, 12.578], [6.134, 4.014, 12.846], [9.003, 0.622, 8.391], [7.481, 0.161, 7.962], [2.0, 7.774, 11.936], [4.162, 5.508, 22.835], [5.312, 3.757, 23.26], [0.638, 9.021, 18.822], [5.82, 3.589, 17.718], [0.524, 3.975, 17.84], [2.24, 9.549, 15.867], [10.562, 3.767, 23.264], [9.453, 10.31, 18.866], [1.688, 7.393, 19.613], [1.668, 3.873, 19.596], [2.87, 3.765, 23.211], [1.907, 5.141, 14.717], [5.633, 5.508, 21.446], [9.494, 3.655, 19.108], [9.806, 3.504, 16.105], [5.632, 9.01, 21.444], [10.559, 10.766, 23.259], [7.826, 9.032, 19.075], [8.117, 10.764, 23.209], [8.159, 9.014, 21.252], [5.633, 2.011, 21.441], [5.708, 9.035, 18.418], [2.868, 10.762, 23.206], [0.404, 8.998, 16.747], [2.685, 9.317, 17.826], [2.912, 2.017, 21.252], [1.526, 10.758, 19.652], [2.91, 9.015, 21.247], [7.2, 3.43, 15.93], [5.309, 10.76, 23.256], [5.307, 7.258, 23.259], [8.896, 1.572, 14.608], [5.888, 7.099, 17.772], [1.498, 10.766, 21.734], [2.832, 1.931, 19.094], [8.161, 5.512, 21.254], [10.558, 7.263, 23.26], [4.226, 0.62, 19.341], [8.116, 7.267, 23.21], [7.72, 8.938, 13.433], [6.751, 3.761, 21.734], [8.464, 1.757, 19.188], [1.501, 3.767, 21.736], [4.34, 7.079, 19.202], [7.16, 5.397, 17.83], [8.162, 2.016, 21.253], [7.09, 10.857, 19.681], [8.119, 3.764, 23.211], [3.192, 5.426, 19.115], [4.16, 9.01, 22.832], [9.41, 9.013, 22.837], [8.691, 5.844, 19.14], [6.747, 7.26, 21.735], [9.414, 5.513, 22.838], [2.866, 7.265, 23.202], [4.165, 2.01, 22.835], [9.882, 5.706, 17.501], [3.487, 5.845, 15.806], [6.749, 10.762, 21.734], [0.382, 9.015, 21.447], [7.7, 8.133, 17.208], [6.902, 3.164, 19.29], [1.598, 10.79, 14.474], [4.148, 3.53, 19.037], [9.414, 2.016, 22.838], [3.943, 9.192, 19.339], [0.384, 2.019, 21.448], [2.911, 5.51, 21.25], [1.496, 7.264, 21.731], [5.216, 7.096, 15.866], [2.081, 5.454, 17.391], [0.382, 5.514, 21.445], [8.74, 9.733, 15.929], [8.208, 5.488, 15.869], [3.307, 0.694, 12.779], [0.994, 2.592, 14.677], [5.279, 1.892, 14.145], [0.623, 4.631, 11.7], [1.676, 2.353, 17.375], [5.075, 1.894, 16.817], [7.328, 0.765, 13.171], [2.462, 5.276, 12.585], [6.624, 10.566, 15.274], [5.569, 8.561, 14.343], [7.063, 7.146, 19.663], [0.584, 6.786, 15.926], [2.605, 7.71, 15.305], [9.53, 7.696, 19.25]]}, "run_times": ["melt and quench of 2 cells with the learned potential PET-MAD, 64 runs (160 atoms): 1,913 to 5,039 s each on 4 vCPUs (AMD EPYC, Intel Xeon).", "r²SCAN relaxation, 128 runs (160 atoms): 140 to 830 s each on 16 vCPUs (AMD EPYC, Intel Xeon).", "HSE06 single point, 4 runs (160 atoms): 437 to 638 s each on 16 vCPUs (AMD EPYC)."]}